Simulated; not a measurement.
{"property": "how strain changes a point defect's energies", "host": "bcc Mo", "formula": "Mo", "defect": "Zr on a site of Mo", "symbol": "Zr_Mo", "method": "Plane-wave PAW DFT, in a supercell of 128 sites with 6×6×6 k-points, Methfessel–Paxton smearing of 0.2 eV and the defect's own symmetry, at 0 K and without vibrations, dispersion or spin–orbit coupling. It started on that site and was rattled and relaxed, and no other site was searched. PBEsol relaxed the atoms to 0.005 eV/Å without strain, and to 0.01 at each strain of the series. r²SCAN and RPBE each moved the atoms again, without strain. Each method has its own lattice and elastic constants, and its cutoff's middle is 390 eV in PBEsol, 450 eV in r²SCAN and 390 eV in RPBE. Each relaxed cell was searched for lower electronic states of that symmetry. A strained one starts from the unstrained structure and magnetic order, so another form may come lower under strain. Dipoles come from the stress less the perfect supercell's, averaged over the defect's own symmetry.", "known_error": "On about 4×4×4 k-points the main method (PBEsol, or RPBE in Fe, Co and Ni) missed 63 measured volumes of solutes and vacancies in elemental metals by just over 25% of their mean size on average, with every clear sign right, which narrowly fails a mark that was set beforehand. It was worst in iron and for both vacancies that were checked, whose contractions came out about twice the measured ones. No compound was checked. The series' departures from straight lines depend on the k-mesh, and are unsure.", "definitions": "Strain and stress are positive in tension. The conventional cell's a lies along x and its b in the plane of x and y, and tensors are listed as xx, yy, zz, yz, xz and xy. The elastic dipole is minus the formation energy's slope in the strain, with the atoms' chemical potentials fixed. The relaxation volume is that energy's slope in the pressure, where 1 Å³ is 6.24 meV/GPa. It's the crystal's change of volume at a fixed number of sites. An atom's listed neighbours are only its nearest, and may leave out bonds that are over about a tenth longer. Under biaxial strain the crystal is a film on the named plane with a free face, and under uniaxial stress a bar along the named direction with free sides, both by linear elasticity.", "notes": [], "host_crystal": {"space_group": "Im-3m", "a_b_c_Å": {"PBEsol": [3.13, 3.13, 3.13], "r²SCAN": [3.151, 3.151, 3.151], "RPBE": [3.175, 3.175, 3.175]}, "volume_per_atom_Å3": {"PBEsol": 15.33, "r²SCAN": 15.64, "RPBE": 16.0}, "bulk_modulus_GPa": {"PBEsol": 280, "r²SCAN": 272, "RPBE": 249}, "elastic_constants_in_PBEsol_GPa": {"C11": 498, "C12": 171, "C44": 106}}, "structure_in_PBEsol": {"point_group_within_0.04_Å": "m-3m", "in_words": "One Zr has 8 Mo at 2.76 Å, and lies on a site of Mo, which in the perfect crystal has 8 neighbours at a mean 2.71 Å.", "nearest_atoms_Å": ["Zr 0.00 0.00 0.00", "Mo 1.59 1.59 -1.59", "Mo -1.59 -1.59 1.59", "Mo -1.59 -1.59 -1.59", "Mo -1.59 1.59 -1.59", "Mo 1.59 1.59 1.59", "Mo 1.59 -1.59 -1.59", "Mo 1.59 -1.59 1.59", "Mo -1.59 1.59 1.59"]}, "Bader_charges_and_volumes_in_PBEsol": "Zr +1.02 e and 13.1 Å³", "elastic_dipole_eV": {"PBEsol": [7.7, 7.7, 7.7, 0.0, 0.0, 0.0], "r²SCAN": [8.1, 8.1, 8.1, 0.0, 0.0, 0.0], "RPBE": [7.7, 7.7, 7.7, 0.0, 0.0, 0.0]}, "relaxation_volume_Å3": {"PBEsol": 4.4, "r²SCAN": 4.8, "RPBE": 5.0}, "slopes_of_the_formation_energy": {"meV_per_%_of_biaxial_strain": {"(1 1 0)": {"PBEsol": -84, "r²SCAN": -91, "RPBE": -86}}, "meV_per_%_of_strain_under_uniaxial_stress": {"[1 0 0]": {"PBEsol": -38, "r²SCAN": -41, "RPBE": -38}}}, "agreement_of_the_methods": "Each of the defect's volumes and slopes has 3 methods. Of the 3 that aren't close to zero, they agree on every sign, and their range is a median 9% of the largest size.", "series_in_PBEsol": {"hydrostatic_pressure": {"volume_change_%": [-1.5, 0.0, 1.5], "pressure_GPa": [4.34, 0.0, -4.06], "defect": {"change_in_formation_energy_meV": [115, 0, -116], "mean_distance_from_Zr_to_its_8_nearest_Mo_Å": [2.741, 2.757, 2.774]}}, "biaxial_strain_on_(1 1 0)": {"strain_%": [-2.0, -1.0, 0.0, 1.0, 2.0], "stress_GPa": [-10.17, -4.84, 0.0, 4.36, 8.28], "volume_change_per_unit_strain": 1.09, "defect": {"change_in_formation_energy_meV": [167, 84, 0, -84, -167], "mean_distance_from_Zr_to_its_8_nearest_Mo_Å": [2.734, 2.745, 2.757, 2.769, 2.781]}}, "uniaxial_stress_along_[1 0 0]": {"strain_%": [-1.0, 0.0, 1.0], "stress_GPa": [-4.2, 0.0, 4.0], "volume_change_per_unit_strain": 0.49, "defect": {"change_in_formation_energy_meV": [38, 0, -37], "mean_distance_from_Zr_to_its_8_nearest_Mo_Å": [2.752, 2.757, 2.762]}}}, "run_times": ["PBEsol relaxation, in the DFT code (128 atoms): 48 s on 32 vCPUs (AMD EPYC).", "PBEsol relaxation and search for lower states of the perfect supercell, in the DFT code (128 atoms): 113 s on 32 vCPUs (AMD EPYC).", "PBEsol relaxation and search for lower states, in the DFT code (128 atoms): 505 s on 32 vCPUs (AMD EPYC).", "PBEsol relaxations and searches for lower states under strain of the perfect supercell, in the DFT code, 3 runs (128 atoms): 189 to 1,262 s each on 32 vCPUs (AMD EPYC).", "PBEsol relaxations and searches for lower states under strain, in the DFT code, 3 runs (128 atoms): 740 to 2,423 s each on 32 vCPUs (AMD EPYC).", "r²SCAN relaxation and search for lower states of the perfect supercell, in the DFT code (128 atoms): 97 s on 32 vCPUs (AMD EPYC).", "r²SCAN relaxation and search for lower states, in the DFT code (128 atoms): 376 s on 32 vCPUs (AMD EPYC).", "RPBE relaxation and search for lower states of the perfect supercell, in the DFT code (128 atoms): 63 s on 32 vCPUs (AMD EPYC).", "RPBE relaxation and search for lower states, in the DFT code (128 atoms): 241 s on 32 vCPUs (AMD EPYC)."]}